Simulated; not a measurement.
{"material": "RhTe₂ on β-Ga₂O₃(100)", "family": "contacts to zinc oxide and gallium oxide", "design": {"semiconductor": "beta-Ga2O3", "face": "(100)", "contact": "RhTe2"}, "name": "RhTe₂ on β-Ga₂O₃(100)", "semiconductor": "beta-Ga2O3", "semiconductor_face": "(100)", "contact": "RhTe2", "contact_structure": "relaxed from COD 1538719", "contact_space_group": "P-3m1", "spin": "none, so any magnetic order is left out", "terminating_element": null, "segregated_element": null, "method": "Periodic cells of alternating semiconductor and contact, each with two interfaces and its own orientation of the contact, which takes the strain. The learned potential PET-MAD chose each cell's endings and arrangement. The DFT code then relaxed all but the semiconductor's middle in r²SCAN (PAW, 480 eV). A barrier joins r²SCAN's Fermi level to the bulk's HSE06 band edges through the electrostatic potential in that middle. It and the interface energy are means of the cell's two interfaces. The interface energy is against the bulk semiconductor and the strained contact, whose strain energy is the learned potential's, at the chemical potentials given, which are in the middle of any range that is left free, and against the pure element for any added atoms. That with no reservoir has each cell at the potentials that favour it least, of those that the two crystals allow. A relaxation has settled once its forces are under 0.12 eV/Å and the next step promises under 0.03 eV, or once they are under 0.35 eV/Å and two steps have gained under 0.03 eV.", "check_against_measurements": {"summary": "This method failed its comparison with measurements on such contacts. Against published electron barriers of 28 contacts on ZnO and β-Ga₂O₃, it was 0.57 eV off (root mean square), and 0.28 eV too low on average. The difference between two contacts was 0.75 eV off, which is worse than the 0.25 eV of predicting none, as it makes barriers vary with the metal far more than measured ones do. Compounds and interface energies are unchecked. That comparison came before the search was made to favour stoichiometric faces, and a rerun of most of its cases was still worse than predicting none. The calculated gaps of ZnO and β-Ga₂O₃ are only 2.50 and 4.19 eV, against a measured 3.35 (as quoted in Allen's thesis, University of Canterbury, 2008) and 4.88 (as quoted by Mock et al., Physical Review B 96, 245205, 2017), so hole barriers are probably too low. So these values are this method's, and aren't known to be a real contact's.", "properties": {}}, "notes": ["every interface is clean and at 0 K; the search lets the outer 3 to 4 Å of each crystal mix, which for a reactive metal can take up most or all of the contact, as that may be only 11 Å thick", "the search is short and can miss the lowest arrangement, and the barriers have no image lowering or band bending", "the k-mesh is shifted to leave out the zone's centre, so states at a band's very edge aren't sampled; a negative barrier means that the Fermi level lies in the band, and its size is rough", "in choosing the cells, any more or less O than a stoichiometric face has was priced at whichever end of the semiconductor's range of chemical potentials favours it least"], "caution": "Some of these results are doubtful; see the notes after them.", "electron_barrier_eV": 1.54, "hole_barrier_eV": 2.65, "hse06_band_gap_eV": 4.19, "interface_energy_J_per_m2": 1.11, "interface_energy_with_no_reservoir_J_per_m2": 1.33, "values_are": "means over the cells", "cells_without_a_result": 0, "barrier_standard_error_eV": 0.16, "barrier_standard_error_is": "from the 0.27 eV by which such a contact's cells usually scatter", "chemical_potentials_against_the_elements_eV": {"Ga": -2.61, "O": -1.74, "Rh": -0.65, "Te": -0.33}, "cells": [{"contact_face": "(10-11)", "contact_strains_percent": [-1.7, -6.4], "area_angstrom2": 70.6, "formula": "Ga64O96Rh12Te30", "electron_barrier_eV": 1.64, "hole_barrier_eV": 2.55, "interface_energy_J_per_m2": 1.03, "k_mesh": [4, 4, 1], "largest_force_eV_per_angstrom": 0.073, "relaxation_settled": true, "thickest_mixed_layer_angstrom": 0.0, "contact_atoms": 42, "contact_atoms_over_3.6_angstrom_from_the_semiconductors": 34, "structure_from_the_learned_potential": {"lattice_angstrom": [[6.077, 5.808, 0.0], [-6.077, 5.808, 0.0], [4.072, -1.55, 40.877]], "species": ["Te", "Te", "Te", "Rh", "Rh", "Rh", "Te", "Te", "Te", "Te", "Te", "Te", "O", "O", "O", "O", "O", "O", "O", "O", "Ga", "Ga", "Ga", "Ga", "Ga", "Ga", "Ga", "Ga", "O", "O", "O", "O", "O", "O", "O", "O", "Ga", "Ga", "Ga", "Ga", "Ga", "Ga", "Ga", "Ga", "O", "O", "O", "O", "O", "O", "O", "O", "O", "O", "O", "O", "O", "O", "O", "O", "Ga", "Ga", "Ga", "Ga", "Ga", "Ga", "Ga", "Ga", "O", "O", "O", "O", "O", "O", "O", "O", "Ga", "Ga", "Ga", "Ga", "Ga", "Ga", "Ga", "Ga", "O", "O", "O", "O", "O", "O", "O", "O", "O", "O", "O", "O", "O", "O", "O", "O", "Ga", "Ga", "Ga", "Ga", "Ga", "Ga", "Ga", "Ga", "O", "O", "O", "O", "O", "O", "O", "O", "Ga", "Ga", "Ga", "Ga", "Ga", "Ga", "Ga", "Ga", "O", "O", "O", "O", "O", "O", "O", "O", "O", "O", "O", "O", "O", "O", "O", "O", "Ga", "Ga", "Ga", "Ga", "Ga", "Ga", "Ga", "Ga", "O", "O", "O", "O", "O", "O", "O", "O", "Ga", "Ga", "Ga", "Ga", "Ga", "Ga", "Ga", "Ga", "O", "O", "O", "O", "O", "O", "O", "O", "Te", "Te", "Te", "Te", "Te", "Te", "Rh", "Rh", "Rh", "Te", "Te", "Te", "Te", "Te", "Te", "Rh", "Rh", "Rh", "Te", "Te", "Te", "Te", "Te", "Te", "Rh", "Rh", "Rh", "Te", "Te", "Te"], "cartesian_positions_angstrom": [[-1.269, 5.864, -17.216], [-1.145, 1.975, -17.177], [-1.145, 9.749, -17.178], [0.819, 5.861, -15.58], [0.973, 9.692, -15.563], [0.972, 2.033, -15.562], [0.084, 0.054, -14.071], [3.138, 5.845, -14.061], [-0.15, 3.879, -14.028], [-0.142, 7.847, -14.028], [-2.966, 3.176, -13.968], [-2.968, 8.545, -13.964], [-1.51, 1.685, -11.006], [1.505, 1.676, -10.991], [1.519, 7.484, -10.987], [-1.511, 10.012, -10.985], [1.504, 10.02, -10.966], [-1.511, 7.478, -10.96], [1.518, 4.212, -10.962], [-1.512, 4.216, -10.934], [-3.04, 2.954, -10.752], [3.036, 2.931, -10.752], [0.001, 8.743, -10.71], [0.002, 2.949, -10.709], [4.561, 5.854, -10.093], [-4.564, 5.854, -10.072], [1.526, 5.854, -10.067], [-1.517, 5.854, -10.042], [3.05, 5.868, -9.029], [-0.008, 0.059, -9.023], [-3.049, 5.869, -9.016], [0.012, 5.87, -9.01], [-3.04, 2.912, -8.841], [3.039, 2.916, -8.841], [0.002, 2.909, -8.819], [0.001, 8.724, -8.82], [-1.525, 2.945, -7.804], [1.525, 8.754, -7.801], [1.527, 2.945, -7.801], [-1.524, 8.754, -7.802], [3.041, 5.763, -7.062], [-0.002, 11.569, -7.061], [-3.041, 5.763, -7.056], [0.003, 5.76, -7.055], [-1.521, 4.562, -6.962], [1.525, 4.561, -6.957], [-4.558, 4.561, -6.955], [4.556, 4.56, -6.954], [4.555, 7.153, -6.87], [1.524, 7.153, -6.869], [-4.556, 7.153, -6.869], [-1.521, 7.153, -6.87], [-3.037, 5.967, -5.046], [0.0, 0.159, -5.048], [0.0, 5.966, -5.049], [3.039, 5.967, -5.047], [-3.038, 8.578, -4.931], [0.0, 2.77, -4.931], [0.0, 8.578, -4.931], [3.038, 8.578, -4.931], [-1.519, 7.369, -4.864], [1.519, 1.561, -4.864], [1.519, 7.369, -4.864], [-1.519, 1.561, -4.864], [-3.038, 4.38, -4.054], [0.0, 10.188, -4.054], [0.0, 4.38, -4.054], [3.038, 4.38, -4.054], [-1.519, 4.423, -3.02], [-4.557, 4.423, -3.02], [1.519, 4.423, -3.02], [4.557, 4.423, -3.02], [-1.519, 7.234, -2.931], [-4.557, 7.234, -2.931], [1.519, 7.234, -2.931], [4.557, 7.234, -2.931], [0.0, 7.276, -1.897], [-3.038, 7.276, -1.897], [3.038, 7.276, -1.897], [0.0, 1.469, -1.897], [-1.519, 4.288, -1.087], [1.519, 10.096, -1.087], [1.519, 4.288, -1.087], [-1.519, 10.096, -1.087], [0.0, 3.079, -1.02], [-3.038, 3.079, -1.02], [3.038, 3.079, -1.02], [0.0, 8.886, -1.02], [0.0, 5.69, -0.913], [-3.038, 5.69, -0.913], [3.038, 5.69, -0.913], [0.0, 11.498, -0.913], [-1.519, 4.504, 0.913], [-4.557, 4.504, 0.913], [1.519, 4.504, 0.913], [4.557, 4.504, 0.913], [-1.519, 7.116, 1.02], [-4.557, 7.116, 1.02], [1.519, 7.116, 1.02], [4.557, 7.116, 1.02], [0.0, 5.907, 1.087], [-3.038, 5.907, 1.087], [3.038, 5.907, 1.087], [0.0, 0.099, 1.087], [-1.519, 2.918, 1.897], [1.519, 8.726, 1.897], [1.519, 2.918, 1.897], [-1.519, 8.726, 1.897], [0.0, 2.961, 2.931], [-3.038, 2.961, 2.931], [3.038, 2.961, 2.931], [0.0, 8.769, 2.931], [0.0, 5.772, 3.02], [-3.038, 5.772, 3.02], [3.038, 5.772, 3.02], [0.0, 11.58, 3.02], [1.519, 5.814, 4.054], [-1.519, 5.814, 4.054], [4.557, 5.814, 4.054], [-4.557, 5.814, 4.054], [0.0, 2.826, 4.864], [3.038, 8.634, 4.864], [-3.038, 8.634, 4.864], [0.0, 8.634, 4.864], [1.519, 1.616, 4.931], [-1.519, 1.616, 4.931], [-1.519, 7.424, 4.931], [1.519, 7.424, 4.931], [1.519, 4.228, 5.05], [-1.52, 4.228, 5.048], [-1.519, 10.035, 5.048], [1.519, 10.036, 5.05], [-0.005, 8.849, 6.87], [-3.035, 3.041, 6.872], [-0.0, 3.041, 6.87], [3.042, 3.041, 6.871], [3.039, 5.633, 6.958], [0.0, 5.633, 6.958], [-0.006, 11.44, 6.96], [-3.037, 5.631, 6.965], [-4.562, 4.435, 7.054], [-1.518, 4.432, 7.056], [1.52, 4.434, 7.061], [4.553, 4.431, 7.062], [-0.003, 7.249, 7.801], [3.046, 7.249, 7.803], [-0.005, 1.442, 7.802], [-3.03, 7.25, 7.804], [-4.557, 7.283, 8.819], [1.52, 7.277, 8.82], [4.559, 7.278, 8.842], [-1.516, 7.282, 8.84], [1.506, 10.131, 9.01], [-1.508, 4.324, 9.016], [1.527, 4.326, 9.024], [-1.531, 10.134, 9.03], [-3.04, 4.34, 10.042], [-0.006, 10.148, 10.07], [0.008, 4.341, 10.074], [3.035, 4.341, 10.095], [-4.56, 7.246, 10.709], [1.517, 7.26, 10.712], [-1.518, 7.241, 10.751], [4.559, 7.265, 10.752], [-3.045, 5.977, 10.934], [0.002, 0.175, 10.964], [3.03, 8.524, 10.96], [0.016, 5.983, 10.967], [3.03, 5.99, 10.984], [-0.001, 8.518, 10.991], [0.013, 2.71, 10.992], [-3.048, 8.509, 11.006], [-1.593, 1.621, 13.97], [-1.592, 6.992, 13.971], [-1.607, 10.117, 14.05], [-4.405, 6.292, 14.044], [1.674, 8.136, 14.047], [1.454, 4.311, 14.092], [0.538, 2.326, 15.571], [0.539, 6.288, 15.57], [0.684, 10.115, 15.592], [-3.424, 8.196, 17.187], [2.653, 6.231, 17.188], [-3.304, 4.31, 17.228], [-0.217, 4.309, 17.185], [-0.122, 0.387, 17.285], [-0.122, 8.23, 17.285], [-4.037, 6.237, 18.846], [2.039, 8.187, 18.846], [1.936, 4.308, 18.838], [-1.82, 2.354, 20.37], [4.183, 4.311, 20.312], [-1.821, 6.27, 20.37], [1.318, 2.352, 20.514], [1.392, 10.117, 20.572], [1.318, 6.265, 20.515], [-2.437, 4.31, 22.044], [3.534, 6.237, 22.038], [-2.544, 8.192, 22.039], [-0.38, 0.388, 23.6], [-0.382, 8.236, 23.6], [-0.284, 4.314, 23.693]]}, "structure_relaxed_in_r2scan": {"lattice_angstrom": [[6.077, 5.808, 0.0], [-6.077, 5.808, 0.0], [4.027, -1.552, 40.936]], "species": ["Te", "Te", "Te", "Rh", "Rh", "Rh", "Te", "Te", "Te", "Te", "Te", "Te", "O", "O", "O", "O", "O", "O", "O", "O", "Ga", "Ga", "Ga", "Ga", "Ga", "Ga", "Ga", "Ga", "O", "O", "O", "O", "O", "O", "O", "O", "Ga", "Ga", "Ga", "Ga", "Ga", "Ga", "Ga", "Ga", "O", "O", "O", "O", "O", "O", "O", "O", "O", "O", "O", "O", "O", "O", "O", "O", "Ga", "Ga", "Ga", "Ga", "Ga", "Ga", "Ga", "Ga", "O", "O", "O", "O", "O", "O", "O", "O", "Ga", "Ga", "Ga", "Ga", "Ga", "Ga", "Ga", "Ga", "O", "O", "O", "O", "O", "O", "O", "O", "O", "O", "O", "O", "O", "O", "O", "O", "Ga", "Ga", "Ga", "Ga", "Ga", "Ga", "Ga", "Ga", "O", "O", "O", "O", "O", "O", "O", "O", "Ga", "Ga", "Ga", "Ga", "Ga", "Ga", "Ga", "Ga", "O", "O", "O", "O", "O", "O", "O", "O", "O", "O", "O", "O", "O", "O", "O", "O", "Ga", "Ga", "Ga", "Ga", "Ga", "Ga", "Ga", "Ga", "O", "O", "O", "O", "O", "O", "O", "O", "Ga", "Ga", "Ga", "Ga", "Ga", "Ga", "Ga", "Ga", "O", "O", "O", "O", "O", "O", "O", "O", "Te", "Te", "Te", "Te", "Te", "Te", "Rh", "Rh", "Rh", "Te", "Te", "Te", "Te", "Te", "Te", "Rh", "Rh", "Rh", "Te", "Te", "Te", "Te", "Te", "Te", "Rh", "Rh", "Rh", "Te", "Te", "Te"], "cartesian_positions_angstrom": [[-1.229, 5.866, -17.264], [-1.118, 1.986, -17.214], [-1.117, 9.746, -17.215], [0.828, 5.866, -15.619], [0.984, 9.703, -15.6], [0.983, 2.031, -15.598], [0.098, 0.058, -14.106], [3.097, 5.861, -14.121], [-0.122, 3.882, -14.074], [-0.12, 7.853, -14.076], [-2.982, 3.237, -14.016], [-2.983, 8.497, -14.015], [-1.514, 1.686, -10.98], [1.503, 1.679, -10.967], [1.516, 7.487, -10.964], [-1.513, 10.012, -10.96], [1.503, 10.019, -10.947], [-1.515, 7.481, -10.936], [1.516, 4.208, -10.942], [-1.516, 4.215, -10.915], [-3.041, 2.95, -10.738], [3.036, 2.934, -10.738], [-0.001, 8.746, -10.702], [-0.003, 2.945, -10.702], [4.558, 5.854, -10.082], [-4.567, 5.854, -10.064], [1.521, 5.853, -10.062], [-1.52, 5.854, -10.036], [3.045, 5.866, -9.016], [-0.01, 0.059, -9.011], [-3.052, 5.87, -9.002], [0.008, 5.867, -8.998], [-3.042, 2.914, -8.83], [3.036, 2.92, -8.831], [-0.0, 2.915, -8.811], [-0.002, 8.728, -8.811], [-1.526, 2.948, -7.802], [1.521, 8.758, -7.799], [1.523, 2.949, -7.799], [-1.526, 8.758, -7.8], [3.04, 5.765, -7.056], [-0.004, 11.571, -7.056], [-3.042, 5.763, -7.05], [0.001, 5.761, -7.05], [-1.522, 4.563, -6.955], [1.523, 4.564, -6.951], [-4.56, 4.563, -6.949], [4.554, 4.563, -6.95], [4.554, 7.154, -6.865], [1.521, 7.153, -6.864], [-4.557, 7.153, -6.864], [-1.523, 7.153, -6.865], [-3.038, 5.97, -5.037], [-0.0, 0.162, -5.038], [-0.0, 5.97, -5.038], [3.037, 5.97, -5.036], [-3.038, 8.578, -4.931], [0.0, 2.77, -4.931], [0.0, 8.578, -4.931], [3.038, 8.578, -4.931], [-1.519, 7.369, -4.864], [1.519, 1.561, -4.864], [1.519, 7.369, -4.864], [-1.519, 1.561, -4.864], [-3.038, 4.38, -4.054], [0.0, 10.188, -4.054], [0.0, 4.38, -4.054], [3.038, 4.38, -4.054], [-1.519, 4.423, -3.02], [-4.557, 4.423, -3.02], [1.519, 4.423, -3.02], [4.557, 4.423, -3.02], [-1.519, 7.234, -2.931], [-4.557, 7.234, -2.931], [1.519, 7.234, -2.931], [4.557, 7.234, -2.931], [0.0, 7.276, -1.897], [-3.038, 7.276, -1.897], [3.038, 7.276, -1.897], [0.0, 1.469, -1.897], [-1.519, 4.288, -1.087], [1.519, 10.096, -1.087], [1.519, 4.288, -1.087], [-1.519, 10.096, -1.087], [0.0, 3.079, -1.02], [-3.038, 3.079, -1.02], [3.038, 3.079, -1.02], [0.0, 8.886, -1.02], [0.0, 5.69, -0.913], [-3.038, 5.69, -0.913], [3.038, 5.69, -0.913], [0.0, 11.498, -0.913], [-1.519, 4.504, 0.913], [-4.557, 4.504, 0.913], [1.519, 4.504, 0.913], [4.557, 4.504, 0.913], [-1.519, 7.116, 1.02], [-4.557, 7.116, 1.02], [1.519, 7.116, 1.02], [4.557, 7.116, 1.02], [0.0, 5.907, 1.087], [-3.038, 5.907, 1.087], [3.038, 5.907, 1.087], [0.0, 0.099, 1.087], [-1.519, 2.918, 1.897], [1.519, 8.726, 1.897], [1.519, 2.918, 1.897], [-1.519, 8.726, 1.897], [0.0, 2.961, 2.931], [-3.038, 2.961, 2.931], [3.038, 2.961, 2.931], [0.0, 8.769, 2.931], [0.0, 5.772, 3.02], [-3.038, 5.772, 3.02], [3.038, 5.772, 3.02], [0.0, 11.58, 3.02], [1.519, 5.814, 4.054], [-1.519, 5.814, 4.054], [4.557, 5.814, 4.054], [-4.557, 5.814, 4.054], [0.0, 2.826, 4.864], [3.038, 8.634, 4.864], [-3.038, 8.634, 4.864], [0.0, 8.634, 4.864], [1.519, 1.616, 4.931], [-1.519, 1.616, 4.931], [-1.519, 7.424, 4.931], [1.519, 7.424, 4.931], [1.52, 4.225, 5.04], [-1.518, 4.226, 5.04], [-1.518, 10.033, 5.038], [1.52, 10.034, 5.04], [-0.003, 8.851, 6.864], [-3.034, 3.043, 6.865], [0.0, 3.044, 6.863], [3.04, 3.044, 6.864], [3.041, 5.632, 6.951], [0.002, 5.632, 6.948], [-0.004, 11.439, 6.952], [-3.035, 5.631, 6.955], [-4.558, 4.434, 7.051], [-1.515, 4.432, 7.053], [1.522, 4.433, 7.058], [4.555, 4.431, 7.057], [-0.003, 7.246, 7.798], [3.045, 7.245, 7.801], [-0.004, 1.439, 7.798], [-3.032, 7.248, 7.801], [-4.557, 7.282, 8.809], [1.52, 7.274, 8.811], [4.56, 7.274, 8.832], [-1.516, 7.281, 8.83], [1.51, 10.135, 8.999], [-1.505, 4.327, 9.004], [1.53, 4.328, 9.012], [-1.527, 10.136, 9.016], [-3.037, 4.341, 10.035], [-0.003, 10.148, 10.062], [0.011, 4.342, 10.065], [3.038, 4.341, 10.083], [-4.556, 7.25, 10.7], [1.522, 7.259, 10.703], [-1.518, 7.247, 10.738], [4.561, 7.262, 10.74], [-3.043, 5.982, 10.909], [0.004, 0.178, 10.94], [3.036, 8.522, 10.938], [0.016, 5.988, 10.945], [3.032, 5.993, 10.96], [0.003, 8.514, 10.966], [0.016, 2.709, 10.967], [-3.046, 8.508, 10.98], [-1.568, 1.685, 14.006], [-1.568, 6.943, 14.009], [-1.57, 10.128, 14.112], [-4.429, 6.298, 14.06], [1.645, 8.136, 14.062], [1.429, 4.316, 14.095], [0.546, 2.341, 15.586], [0.546, 6.286, 15.588], [0.7, 10.122, 15.607], [-3.425, 8.194, 17.197], [2.651, 6.242, 17.199], [-3.312, 4.314, 17.246], [-0.194, 4.313, 17.204], [-0.104, 0.39, 17.279], [-0.105, 8.24, 17.28], [-4.04, 6.241, 18.854], [2.036, 8.196, 18.855], [1.962, 4.314, 18.834], [-1.831, 2.366, 20.393], [4.185, 4.314, 20.325], [-1.831, 6.264, 20.392], [1.321, 2.364, 20.525], [1.382, 10.122, 20.594], [1.322, 6.264, 20.525], [-2.472, 4.315, 22.085], [3.53, 6.242, 22.063], [-2.548, 8.194, 22.064], [-0.411, 0.39, 23.646], [-0.412, 8.239, 23.646], [-0.32, 4.316, 23.721]]}}, {"contact_face": "(10-10)", "contact_strains_percent": [5.1, 2.9], "area_angstrom2": 70.6, "formula": "Ga64O96Rh9Te24", "electron_barrier_eV": 1.59, "hole_barrier_eV": 2.6, "interface_energy_J_per_m2": 1.15, "k_mesh": [6, 2, 1], "largest_force_eV_per_angstrom": 0.113, "relaxation_settled": true, "thickest_mixed_layer_angstrom": 0.0, "contact_atoms": 33, "contact_atoms_over_3.6_angstrom_from_the_semiconductors": 27, "structure_from_the_learned_potential": {"lattice_angstrom": [[0.0, 5.808, 0.0], [-12.153, 0.0, 0.0], [-3.586, -0.494, 39.707]], "species": ["Rh", "Rh", "Rh", "Te", "Te", "Te", "Te", "Te", "Te", "O", "O", "O", "O", "O", "O", "O", "O", "Ga", "Ga", "Ga", "Ga", "Ga", "Ga", "Ga", "Ga", "O", "O", "O", "O", "O", "O", "O", "O", "Ga", "Ga", "Ga", "Ga", "Ga", "Ga", "Ga", "Ga", "O", "O", "O", "O", "O", "O", "O", "O", "O", "O", "O", "O", "O", "O", "O", "O", "Ga", "Ga", "Ga", "Ga", "Ga", "Ga", "Ga", "Ga", "O", "O", "O", "O", "O", "O", "O", "O", "Ga", "Ga", "Ga", "Ga", "Ga", "Ga", "Ga", "Ga", "O", "O", "O", "O", "O", "O", "O", "O", "O", "O", "O", "O", "O", "O", "O", "O", "Ga", "Ga", "Ga", "Ga", "Ga", "Ga", "Ga", "Ga", "O", "O", "O", "O", "O", "O", "O", "O", "Ga", "Ga", "Ga", "Ga", "Ga", "Ga", "Ga", "Ga", "O", "O", "O", "O", "O", "O", "O", "O", "O", "O", "O", "O", "O", "O", "O", "O", "Ga", "Ga", "Ga", "Ga", "Ga", "Ga", "Ga", "Ga", "O", "O", "O", "O", "O", "O", "O", "O", "Ga", "Ga", "Ga", "Ga", "Ga", "Ga", "Ga", "Ga", "O", "O", "O", "O", "O", "O", "O", "O", "Te", "Te", "Te", "Te", "Te", "Te", "Rh", "Rh", "Rh", "Te", "Te", "Te", "Te", "Te", "Te", "Rh", "Rh", "Rh", "Te", "Te", "Te", "Te", "Te", "Te"], "cartesian_positions_angstrom": [[-2.049, 3.15, -16.441], [-10.09, 3.139, -16.368], [-6.055, 3.234, -16.51], [-12.151, 4.633, -15.602], [-8.063, 4.674, -15.504], [-4.052, 4.73, -15.601], [-5.98, 1.91, -14.227], [-3.084, 2.671, -13.952], [-9.036, 2.579, -13.912], [-4.553, 1.68, -10.988], [-1.51, 1.687, -10.989], [-10.646, 1.686, -10.986], [-7.594, 1.68, -10.987], [-4.56, 4.205, -10.962], [-7.591, 4.207, -10.963], [-1.509, 4.208, -10.954], [-10.649, 4.209, -10.954], [-3.032, 2.955, -10.722], [-6.077, 2.942, -10.721], [-9.124, 2.957, -10.737], [-0.001, 2.946, -10.69], [-4.556, 0.045, -10.075], [-7.594, 0.045, -10.076], [-1.515, 0.052, -10.077], [-10.637, 0.051, -10.076], [-3.035, 0.061, -9.026], [-6.075, 0.063, -9.024], [-9.115, 0.061, -9.027], [-0.0, 0.065, -9.019], [-3.035, 2.913, -8.824], [-6.076, 2.913, -8.826], [-9.117, 2.914, -8.833], [-12.154, 2.914, -8.805], [-4.557, 2.947, -7.8], [-7.598, 2.947, -7.805], [-1.523, 2.949, -7.787], [-10.626, 2.949, -7.792], [-6.077, 5.763, -7.063], [-3.04, 5.765, -7.062], [-9.113, 5.765, -7.063], [0.001, 5.764, -7.061], [-4.556, 4.564, -6.959], [-7.596, 4.563, -6.961], [-1.52, 4.567, -6.952], [-10.631, 4.566, -6.954], [-4.557, 1.346, -6.87], [-7.596, 1.346, -6.871], [-1.522, 1.344, -6.866], [-10.63, 1.345, -6.867], [-3.04, 0.16, -5.046], [0.001, 0.159, -5.047], [-9.112, 0.159, -5.046], [-6.077, 0.159, -5.049], [-3.038, 2.77, -4.931], [0.0, 2.77, -4.931], [-9.115, 2.77, -4.931], [-6.076, 2.77, -4.931], [-1.519, 1.561, -4.864], [-10.634, 1.561, -4.864], [-7.596, 1.561, -4.864], [-4.557, 1.561, -4.864], [-3.038, 4.38, -4.054], [0.0, 4.38, -4.054], [-9.115, 4.38, -4.054], [-6.076, 4.38, -4.054], [-1.519, 4.423, -3.02], [-10.634, 4.423, -3.02], [-7.596, 4.423, -3.02], [-4.557, 4.423, -3.02], [-1.519, 1.426, -2.931], [-10.634, 1.426, -2.931], [-7.596, 1.426, -2.931], [-4.557, 1.426, -2.931], [0.0, 1.469, -1.897], [-9.115, 1.469, -1.897], [-6.076, 1.469, -1.897], [-3.038, 1.469, -1.897], [-1.519, 4.288, -1.087], [-10.634, 4.288, -1.087], [-7.596, 4.288, -1.087], [-4.557, 4.288, -1.087], [0.0, 3.079, -1.02], [-9.115, 3.079, -1.02], [-6.076, 3.079, -1.02], [-3.038, 3.079, -1.02], [0.0, 5.69, -0.913], [-9.115, 5.69, -0.913], [-6.076, 5.69, -0.913], [-3.038, 5.69, -0.913], [-1.519, 4.504, 0.913], [-10.634, 4.504, 0.913], [-7.596, 4.504, 0.913], [-4.557, 4.504, 0.913], [-1.519, 1.308, 1.02], [-10.634, 1.308, 1.02], [-7.596, 1.308, 1.02], [-4.557, 1.308, 1.02], [0.0, 0.099, 1.087], [-9.115, 0.099, 1.087], [-6.076, 0.099, 1.087], [-3.038, 0.099, 1.087], [-1.519, 2.918, 1.897], [-10.634, 2.918, 1.897], [-7.596, 2.918, 1.897], [-4.557, 2.918, 1.897], [0.0, 2.961, 2.931], [-9.115, 2.961, 2.931], [-6.076, 2.961, 2.931], [-3.038, 2.961, 2.931], [0.0, 5.772, 3.02], [-9.115, 5.772, 3.02], [-6.076, 5.772, 3.02], [-3.038, 5.772, 3.02], [-10.634, 0.006, 4.054], [-7.596, 0.006, 4.054], [-4.557, 0.006, 4.054], [-1.519, 0.006, 4.054], [0.0, 2.826, 4.864], [-9.115, 2.826, 4.864], [-6.076, 2.826, 4.864], [-3.038, 2.826, 4.864], [-10.634, 1.616, 4.931], [-7.596, 1.616, 4.931], [-4.557, 1.616, 4.931], [-1.519, 1.616, 4.931], [-10.636, 4.228, 5.048], [-7.597, 4.228, 5.048], [-4.556, 4.227, 5.047], [-1.519, 4.228, 5.05], [-6.074, 3.041, 6.867], [-9.118, 3.04, 6.868], [-3.038, 3.04, 6.87], [-12.151, 3.04, 6.872], [-6.076, 5.626, 6.954], [-9.118, 5.628, 6.957], [-3.04, 5.629, 6.962], [0.0, 5.631, 6.964], [-7.598, 4.43, 7.061], [-4.558, 4.429, 7.062], [-10.637, 4.429, 7.063], [-1.52, 4.431, 7.063], [-6.07, 1.438, 7.787], [-9.12, 1.438, 7.794], [-3.036, 1.44, 7.8], [-12.148, 1.44, 7.806], [-7.593, 1.47, 8.806], [-4.558, 1.472, 8.822], [-1.518, 1.472, 8.826], [-10.629, 1.472, 8.834], [-7.595, 4.32, 9.021], [-4.561, 4.325, 9.027], [-1.52, 4.322, 9.025], [-10.633, 4.324, 9.028], [-9.111, 4.336, 10.077], [-6.08, 4.336, 10.079], [-3.039, 4.341, 10.077], [-0.001, 4.34, 10.078], [-7.596, 1.441, 10.692], [-4.565, 1.432, 10.72], [-1.518, 1.444, 10.723], [-10.625, 1.429, 10.738], [-9.098, 0.177, 10.957], [-6.085, 0.179, 10.958], [-3.036, 0.182, 10.96], [-0.003, 0.179, 10.963], [-3.044, 2.706, 10.99], [-9.103, 2.702, 10.99], [-6.086, 2.7, 10.992], [-12.154, 2.705, 10.989], [-4.514, 1.71, 13.965], [-10.71, 1.809, 13.931], [-1.653, 2.465, 14.242], [-11.694, 5.512, 15.508], [-3.553, 5.44, 15.617], [-7.608, 5.544, 15.619], [-1.548, 1.136, 16.52], [-5.547, 1.222, 16.448], [-9.667, 1.231, 16.382], [-11.693, 2.723, 17.336], [-3.546, 2.665, 17.475], [-7.614, 2.823, 17.087], [-1.52, 6.152, 19.071], [-5.635, 6.262, 18.971], [-9.63, 6.327, 18.923], [-3.568, 1.81, 19.968], [-7.622, 2.068, 19.747], [-11.671, 1.941, 19.857], [-1.56, 3.364, 20.798], [-5.556, 3.425, 20.747], [-9.666, 3.542, 20.646], [-3.572, 6.865, 22.627], [-7.644, 7.023, 22.241], [-11.651, 6.97, 22.376]]}, "structure_relaxed_in_r2scan": {"lattice_angstrom": [[0.0, 5.808, 0.0], [-12.153, 0.0, 0.0], [-3.563, -1.008, 39.726]], "species": ["Rh", "Rh", "Rh", "Te", "Te", "Te", "Te", "Te", "Te", "O", "O", "O", "O", "O", "O", "O", "O", "Ga", "Ga", "Ga", "Ga", "Ga", "Ga", "Ga", "Ga", "O", "O", "O", "O", "O", "O", "O", "O", "Ga", "Ga", "Ga", "Ga", "Ga", "Ga", "Ga", "Ga", "O", "O", "O", "O", "O", "O", "O", "O", "O", "O", "O", "O", "O", "O", "O", "O", "Ga", "Ga", "Ga", "Ga", "Ga", "Ga", "Ga", "Ga", "O", "O", "O", "O", "O", "O", "O", "O", "Ga", "Ga", "Ga", "Ga", "Ga", "Ga", "Ga", "Ga", "O", "O", "O", "O", "O", "O", "O", "O", "O", "O", "O", "O", "O", "O", "O", "O", "Ga", "Ga", "Ga", "Ga", "Ga", "Ga", "Ga", "Ga", "O", "O", "O", "O", "O", "O", "O", "O", "Ga", "Ga", "Ga", "Ga", "Ga", "Ga", "Ga", "Ga", "O", "O", "O", "O", "O", "O", "O", "O", "O", "O", "O", "O", "O", "O", "O", "O", "Ga", "Ga", "Ga", "Ga", "Ga", "Ga", "Ga", "Ga", "O", "O", "O", "O", "O", "O", "O", "O", "Ga", "Ga", "Ga", "Ga", "Ga", "Ga", "Ga", "Ga", "O", "O", "O", "O", "O", "O", "O", "O", "Te", "Te", "Te", "Te", "Te", "Te", "Rh", "Rh", "Rh", "Te", "Te", "Te", "Te", "Te", "Te", "Rh", "Rh", "Rh", "Te", "Te", "Te", "Te", "Te", "Te"], "cartesian_positions_angstrom": [[-2.031, 3.055, -16.478], [-10.13, 3.049, -16.393], [-6.062, 3.11, -16.495], [-12.167, 4.505, -15.555], [-8.068, 4.534, -15.546], [-4.058, 4.591, -15.611], [-5.989, 1.803, -14.236], [-3.058, 2.579, -13.989], [-9.09, 2.53, -13.925], [-4.553, 1.679, -10.967], [-1.51, 1.686, -10.966], [-10.648, 1.684, -10.965], [-7.594, 1.68, -10.962], [-4.561, 4.204, -10.954], [-7.587, 4.206, -10.952], [-1.509, 4.207, -10.941], [-10.649, 4.21, -10.94], [-3.033, 2.952, -10.727], [-6.076, 2.941, -10.721], [-9.12, 2.955, -10.744], [0.001, 2.947, -10.692], [-4.557, 0.041, -10.071], [-7.594, 0.042, -10.07], [-1.515, 0.049, -10.07], [-10.639, 0.049, -10.068], [-3.037, 0.056, -9.014], [-6.075, 0.057, -9.011], [-9.116, 0.057, -9.014], [-0.002, 0.062, -9.004], [-3.036, 2.916, -8.824], [-6.075, 2.914, -8.823], [-9.116, 2.917, -8.834], [-12.155, 2.916, -8.802], [-4.556, 2.947, -7.804], [-7.599, 2.947, -7.81], [-1.524, 2.95, -7.791], [-10.626, 2.949, -7.798], [-6.077, 5.762, -7.059], [-3.039, 5.764, -7.058], [-9.113, 5.764, -7.059], [0.001, 5.762, -7.055], [-4.557, 4.563, -6.954], [-7.596, 4.562, -6.956], [-1.522, 4.565, -6.945], [-10.631, 4.564, -6.949], [-4.557, 1.344, -6.866], [-7.596, 1.345, -6.868], [-1.522, 1.343, -6.862], [-10.631, 1.344, -6.864], [-3.04, 0.165, -5.035], [0.0, 0.165, -5.036], [-9.113, 0.164, -5.036], [-6.077, 0.164, -5.038], [-3.038, 2.77, -4.931], [0.0, 2.77, -4.931], [-9.115, 2.77, -4.931], [-6.076, 2.77, -4.931], [-1.519, 1.561, -4.864], [-10.634, 1.561, -4.864], [-7.596, 1.561, -4.864], [-4.557, 1.561, -4.864], [-3.038, 4.38, -4.054], [0.0, 4.38, -4.054], [-9.115, 4.38, -4.054], [-6.076, 4.38, -4.054], [-1.519, 4.423, -3.02], [-10.634, 4.423, -3.02], [-7.596, 4.423, -3.02], [-4.557, 4.423, -3.02], [-1.519, 1.426, -2.931], [-10.634, 1.426, -2.931], [-7.596, 1.426, -2.931], [-4.557, 1.426, -2.931], [0.0, 1.469, -1.897], [-9.115, 1.469, -1.897], [-6.076, 1.469, -1.897], [-3.038, 1.469, -1.897], [-1.519, 4.288, -1.087], [-10.634, 4.288, -1.087], [-7.596, 4.288, -1.087], [-4.557, 4.288, -1.087], [0.0, 3.079, -1.02], [-9.115, 3.079, -1.02], [-6.076, 3.079, -1.02], [-3.038, 3.079, -1.02], [0.0, 5.69, -0.913], [-9.115, 5.69, -0.913], [-6.076, 5.69, -0.913], [-3.038, 5.69, -0.913], [-1.519, 4.504, 0.913], [-10.634, 4.504, 0.913], [-7.596, 4.504, 0.913], [-4.557, 4.504, 0.913], [-1.519, 1.308, 1.02], [-10.634, 1.308, 1.02], [-7.596, 1.308, 1.02], [-4.557, 1.308, 1.02], [0.0, 0.099, 1.087], [-9.115, 0.099, 1.087], [-6.076, 0.099, 1.087], [-3.038, 0.099, 1.087], [-1.519, 2.918, 1.897], [-10.634, 2.918, 1.897], [-7.596, 2.918, 1.897], [-4.557, 2.918, 1.897], [0.0, 2.961, 2.931], [-9.115, 2.961, 2.931], [-6.076, 2.961, 2.931], [-3.038, 2.961, 2.931], [0.0, 5.772, 3.02], [-9.115, 5.772, 3.02], [-6.076, 5.772, 3.02], [-3.038, 5.772, 3.02], [-10.634, 0.006, 4.054], [-7.596, 0.006, 4.054], [-4.557, 0.006, 4.054], [-1.519, 0.006, 4.054], [0.0, 2.826, 4.864], [-9.115, 2.826, 4.864], [-6.076, 2.826, 4.864], [-3.038, 2.826, 4.864], [-10.634, 1.616, 4.931], [-7.596, 1.616, 4.931], [-4.557, 1.616, 4.931], [-1.519, 1.616, 4.931], [-10.636, 4.223, 5.036], [-7.596, 4.222, 5.036], [-4.555, 4.222, 5.035], [-1.519, 4.223, 5.038], [-6.074, 3.044, 6.862], [-9.118, 3.042, 6.865], [-3.039, 3.043, 6.867], [-12.153, 3.042, 6.869], [-6.074, 5.629, 6.945], [-9.118, 5.631, 6.95], [-3.038, 5.632, 6.952], [0.001, 5.633, 6.957], [-7.596, 4.432, 7.054], [-4.556, 4.431, 7.057], [-10.636, 4.43, 7.058], [-1.518, 4.433, 7.058], [-6.072, 1.437, 7.79], [-9.123, 1.438, 7.799], [-3.039, 1.439, 7.802], [-12.15, 1.44, 7.811], [-7.594, 1.472, 8.803], [-4.559, 1.471, 8.822], [-1.522, 1.473, 8.823], [-10.633, 1.47, 8.835], [-7.594, 4.331, 9.004], [-4.559, 4.336, 9.013], [-1.521, 4.336, 9.012], [-10.633, 4.336, 9.014], [-9.11, 4.344, 10.068], [-6.08, 4.344, 10.07], [-3.039, 4.352, 10.072], [-0.001, 4.351, 10.071], [-7.598, 1.445, 10.693], [-4.564, 1.441, 10.723], [-1.518, 1.452, 10.721], [-10.628, 1.439, 10.745], [-9.101, 0.182, 10.942], [-6.086, 0.185, 10.943], [-3.037, 0.191, 10.952], [-0.007, 0.186, 10.954], [-3.043, 2.71, 10.963], [-9.101, 2.71, 10.964], [-6.087, 2.707, 10.967], [-12.155, 2.712, 10.96], [-4.588, 1.9, 14.017], [-10.658, 1.97, 13.947], [-1.652, 2.7, 14.245], [-11.707, 5.819, 15.603], [-3.561, 5.744, 15.683], [-7.602, 5.83, 15.618], [-1.559, 1.445, 16.526], [-5.578, 1.492, 16.521], [-9.646, 1.5, 16.433], [-11.685, 2.908, 17.493], [-3.556, 2.862, 17.628], [-7.622, 3.061, 17.224], [-1.539, 6.124, 18.965], [-5.594, 6.193, 18.902], [-9.641, 6.252, 18.829], [-3.569, 1.714, 19.995], [-7.605, 1.877, 19.78], [-11.674, 1.795, 19.882], [-1.54, 3.149, 20.955], [-5.58, 3.203, 20.887], [-9.648, 3.264, 20.81], [-3.556, 6.293, 22.534], [-7.625, 6.505, 22.124], [-11.654, 6.456, 22.247]]}}, {"contact_face": "(10-10)", "contact_strains_percent": [5.1, 2.9], "area_angstrom2": 70.6, "formula": "Ga64O96Rh9Te24", "electron_barrier_eV": 1.39, "hole_barrier_eV": 2.79, "interface_energy_J_per_m2": 1.15, "rough_electron_barriers_at_the_semiconductors_upper_and_lower_faces_from_the_field_in_its_middle_eV": [1.18, 1.6], "k_mesh": [6, 2, 1], "largest_force_eV_per_angstrom": 0.112, "relaxation_settled": true, "thickest_mixed_layer_angstrom": 0.0, "contact_atoms": 33, "contact_atoms_over_3.6_angstrom_from_the_semiconductors": 27, "structure_from_the_learned_potential": {"lattice_angstrom": [[0.0, 5.808, 0.0], [-12.153, 0.0, 0.0], [4.589, -2.736, 39.705]], "species": ["Rh", "Rh", "Rh", "Te", "Te", "Te", "Te", "Te", "Te", "O", "O", "O", "O", "O", "O", "O", "O", "Ga", "Ga", "Ga", "Ga", "Ga", "Ga", "Ga", "Ga", "O", "O", "O", "O", "O", "O", "O", "O", "Ga", "Ga", "Ga", "Ga", "Ga", "Ga", "Ga", "Ga", "O", "O", "O", "O", "O", "O", "O", "O", "O", "O", "O", "O", "O", "O", "O", "O", "Ga", "Ga", "Ga", "Ga", "Ga", "Ga", "Ga", "Ga", "O", "O", "O", "O", "O", "O", "O", "O", "Ga", "Ga", "Ga", "Ga", "Ga", "Ga", "Ga", "Ga", "O", "O", "O", "O", "O", "O", "O", "O", "O", "O", "O", "O", "O", "O", "O", "O", "Ga", "Ga", "Ga", "Ga", "Ga", "Ga", "Ga", "Ga", "O", "O", "O", "O", "O", "O", "O", "O", "Ga", "Ga", "Ga", "Ga", "Ga", "Ga", "Ga", "Ga", "O", "O", "O", "O", "O", "O", "O", "O", "O", "O", "O", "O", "O", "O", "O", "O", "Ga", "Ga", "Ga", "Ga", "Ga", "Ga", "Ga", "Ga", "O", "O", "O", "O", "O", "O", "O", "O", "Ga", "Ga", "Ga", "Ga", "Ga", "Ga", "Ga", "Ga", "O", "O", "O", "O", "O", "O", "O", "O", "Te", "Te", "Te", "Te", "Te", "Te", "Rh", "Rh", "Rh", "Te", "Te", "Te", "Te", "Te", "Te", "Rh", "Rh", "Rh", "Te", "Te", "Te", "Te", "Te", "Te"], "cartesian_positions_angstrom": [[-2.068, 2.781, -16.428], [-10.122, 2.784, -16.413], [-6.1, 2.693, -16.465], [-12.178, 1.3, -15.629], [-8.12, 1.227, -15.538], [-4.08, 1.25, -15.516], [-6.147, 4.002, -14.185], [-3.075, 3.349, -13.938], [-9.086, 3.332, -13.919], [-4.559, 1.684, -10.986], [-7.593, 1.685, -10.983], [-10.646, 1.684, -10.975], [-1.505, 1.682, -10.976], [-10.646, 4.204, -10.96], [-1.508, 4.205, -10.963], [-4.556, 4.209, -10.966], [-7.598, 4.21, -10.965], [-3.03, 2.929, -10.733], [-6.076, 2.942, -10.725], [-9.124, 2.93, -10.725], [-0.002, 2.94, -10.688], [-4.556, 0.048, -10.077], [-7.594, 0.049, -10.075], [-10.637, 0.044, -10.075], [-1.514, 0.043, -10.075], [-3.036, 0.059, -9.027], [-9.116, 0.06, -9.026], [-6.075, 0.059, -9.024], [-12.152, 0.055, -9.016], [-3.036, 2.916, -8.829], [-6.076, 2.915, -8.828], [-9.116, 2.917, -8.825], [-12.152, 2.916, -8.802], [-4.556, 2.948, -7.804], [-7.594, 2.948, -7.802], [-1.526, 2.948, -7.79], [-10.628, 2.948, -7.788], [-6.076, 5.764, -7.063], [-3.04, 5.764, -7.063], [-9.113, 5.765, -7.062], [-0.0, 5.762, -7.059], [-7.595, 4.564, -6.958], [-4.557, 4.563, -6.958], [-1.522, 4.565, -6.951], [-10.63, 4.566, -6.95], [-4.556, 1.346, -6.871], [-7.596, 1.346, -6.871], [-1.521, 1.343, -6.866], [-10.632, 1.343, -6.866], [-3.04, 0.159, -5.046], [0.0, 0.16, -5.045], [-9.112, 0.159, -5.046], [-6.076, 0.159, -5.046], [-3.038, 2.77, -4.931], [0.0, 2.77, -4.931], [-9.115, 2.77, -4.931], [-6.076, 2.77, -4.931], [-1.519, 1.561, -4.864], [-10.634, 1.561, -4.864], [-7.596, 1.561, -4.864], [-4.557, 1.561, -4.864], [-3.038, 4.38, -4.054], [0.0, 4.38, -4.054], [-9.115, 4.38, -4.054], [-6.076, 4.38, -4.054], [-1.519, 4.423, -3.02], [-10.634, 4.423, -3.02], [-7.596, 4.423, -3.02], [-4.557, 4.423, -3.02], [-1.519, 1.426, -2.931], [-10.634, 1.426, -2.931], [-7.596, 1.426, -2.931], [-4.557, 1.426, -2.931], [0.0, 1.469, -1.897], [-9.115, 1.469, -1.897], [-6.076, 1.469, -1.897], [-3.038, 1.469, -1.897], [-1.519, 4.288, -1.087], [-10.634, 4.288, -1.087], [-7.596, 4.288, -1.087], [-4.557, 4.288, -1.087], [0.0, 3.079, -1.02], [-9.115, 3.079, -1.02], [-6.076, 3.079, -1.02], [-3.038, 3.079, -1.02], [0.0, 5.69, -0.913], [-9.115, 5.69, -0.913], [-6.076, 5.69, -0.913], [-3.038, 5.69, -0.913], [-1.519, 4.504, 0.913], [-10.634, 4.504, 0.913], [-7.596, 4.504, 0.913], [-4.557, 4.504, 0.913], [-1.519, 1.308, 1.02], [-10.634, 1.308, 1.02], [-7.596, 1.308, 1.02], [-4.557, 1.308, 1.02], [0.0, 0.099, 1.087], [-9.115, 0.099, 1.087], [-6.076, 0.099, 1.087], [-3.038, 0.099, 1.087], [-1.519, 2.918, 1.897], [-10.634, 2.918, 1.897], [-7.596, 2.918, 1.897], [-4.557, 2.918, 1.897], [0.0, 2.961, 2.931], [-9.115, 2.961, 2.931], [-6.076, 2.961, 2.931], [-3.038, 2.961, 2.931], [0.0, 5.772, 3.02], [-9.115, 5.772, 3.02], [-6.076, 5.772, 3.02], [-3.038, 5.772, 3.02], [-10.634, 0.006, 4.054], [-7.596, 0.006, 4.054], [-4.557, 0.006, 4.054], [-1.519, 0.006, 4.054], [0.0, 2.826, 4.864], [-9.115, 2.826, 4.864], [-6.076, 2.826, 4.864], [-3.038, 2.826, 4.864], [-10.634, 1.616, 4.931], [-7.596, 1.616, 4.931], [-4.557, 1.616, 4.931], [-1.519, 1.616, 4.931], [-10.636, 4.228, 5.049], [-7.597, 4.227, 5.046], [-4.555, 4.228, 5.047], [-1.519, 4.228, 5.048], [-6.074, 3.043, 6.866], [-9.118, 3.043, 6.868], [-3.037, 3.041, 6.872], [0.0, 3.04, 6.873], [-6.075, 5.628, 6.952], [-9.119, 5.63, 6.955], [-3.038, 5.629, 6.962], [-0.002, 5.632, 6.962], [-7.599, 4.433, 7.058], [-4.557, 4.429, 7.062], [-10.638, 4.431, 7.064], [-1.519, 4.431, 7.064], [-6.071, 1.439, 7.786], [-9.121, 1.44, 7.793], [-3.033, 1.439, 7.802], [-12.15, 1.44, 7.808], [-7.593, 1.469, 8.804], [-4.558, 1.468, 8.821], [-1.518, 1.472, 8.832], [-10.631, 1.472, 8.833], [-7.596, 4.328, 9.017], [-4.561, 4.324, 9.027], [-1.52, 4.324, 9.027], [-10.636, 4.324, 9.028], [-9.112, 4.342, 10.074], [-6.082, 4.342, 10.076], [-3.039, 4.336, 10.076], [-0.001, 4.34, 10.082], [-7.598, 1.448, 10.689], [-4.566, 1.455, 10.716], [-1.517, 1.444, 10.731], [-10.627, 1.458, 10.738], [-3.044, 0.174, 10.967], [-9.101, 0.181, 10.96], [-6.086, 0.182, 10.962], [-12.15, 0.179, 10.969], [-9.102, 2.704, 10.974], [-6.088, 2.702, 10.98], [-3.041, 2.7, 10.984], [-0.003, 2.704, 10.993], [-4.594, 1.103, 13.922], [-10.542, 0.96, 13.968], [-1.818, 0.391, 14.158], [-11.66, 3.044, 15.435], [-3.577, 3.201, 15.584], [-7.606, 3.107, 15.673], [-1.553, 1.673, 16.435], [-5.555, 1.595, 16.443], [-9.635, 1.598, 16.457], [-11.689, 0.091, 17.292], [-7.598, 0.034, 17.218], [-3.55, 0.093, 17.332], [-9.625, 2.319, 18.992], [-5.581, 2.327, 18.991], [-1.516, 2.357, 19.024], [-7.597, 0.819, 19.868], [-3.551, 0.816, 19.858], [-11.653, 0.816, 19.84], [-9.624, -0.672, 20.73], [-5.576, -0.674, 20.748], [-1.519, -0.728, 20.656], [-7.584, 1.617, 22.525], [-3.517, 1.551, 22.384], [-11.659, 1.549, 22.38]]}, "structure_relaxed_in_r2scan": {"lattice_angstrom": [[0.0, 5.808, 0.0], [-12.153, 0.0, 0.0], [4.76, -1.851, 39.844]], "species": ["Rh", "Rh", "Rh", "Te", "Te", "Te", "Te", "Te", "Te", "O", "O", "O", "O", "O", "O", "O", "O", "Ga", "Ga", "Ga", "Ga", "Ga", "Ga", "Ga", "Ga", "O", "O", "O", "O", "O", "O", "O", "O", "Ga", "Ga", "Ga", "Ga", "Ga", "Ga", "Ga", "Ga", "O", "O", "O", "O", "O", "O", "O", "O", "O", "O", "O", "O", "O", "O", "O", "O", "Ga", "Ga", "Ga", "Ga", "Ga", "Ga", "Ga", "Ga", "O", "O", "O", "O", "O", "O", "O", "O", "Ga", "Ga", "Ga", "Ga", "Ga", "Ga", "Ga", "Ga", "O", "O", "O", "O", "O", "O", "O", "O", "O", "O", "O", "O", "O", "O", "O", "O", "Ga", "Ga", "Ga", "Ga", "Ga", "Ga", "Ga", "Ga", "O", "O", "O", "O", "O", "O", "O", "O", "Ga", "Ga", "Ga", "Ga", "Ga", "Ga", "Ga", "Ga", "O", "O", "O", "O", "O", "O", "O", "O", "O", "O", "O", "O", "O", "O", "O", "O", "Ga", "Ga", "Ga", "Ga", "Ga", "Ga", "Ga", "Ga", "O", "O", "O", "O", "O", "O", "O", "O", "Ga", "Ga", "Ga", "Ga", "Ga", "Ga", "Ga", "Ga", "O", "O", "O", "O", "O", "O", "O", "O", "Te", "Te", "Te", "Te", "Te", "Te", "Rh", "Rh", "Rh", "Te", "Te", "Te", "Te", "Te", "Te", "Rh", "Rh", "Rh", "Te", "Te", "Te", "Te", "Te", "Te"], "cartesian_positions_angstrom": [[-2.032, 2.807, -16.439], [-10.127, 2.819, -16.427], [-6.125, 2.757, -16.435], [-12.159, 1.335, -15.587], [-8.117, 1.282, -15.549], [-4.086, 1.384, -15.481], [-6.284, 4.076, -14.189], [-3.015, 3.4, -13.946], [-9.124, 3.338, -13.934], [-4.564, 1.681, -10.973], [-7.591, 1.684, -10.969], [-10.644, 1.681, -10.963], [-1.503, 1.678, -10.958], [-10.644, 4.204, -10.941], [-1.503, 4.208, -10.945], [-4.559, 4.21, -10.939], [-7.6, 4.212, -10.941], [-3.032, 2.931, -10.752], [-6.074, 2.945, -10.723], [-9.119, 2.932, -10.724], [-0.002, 2.937, -10.688], [-4.558, 0.049, -10.072], [-7.595, 0.051, -10.068], [-10.637, 0.044, -10.069], [-1.513, 0.043, -10.066], [-3.037, 0.063, -9.015], [-9.116, 0.063, -9.012], [-6.077, 0.064, -9.01], [-12.15, 0.057, -9.003], [-3.036, 2.915, -8.836], [-6.075, 2.917, -8.824], [-9.116, 2.916, -8.819], [-12.15, 2.918, -8.798], [-4.552, 2.95, -7.812], [-7.594, 2.95, -7.803], [-1.528, 2.949, -7.798], [-10.628, 2.95, -7.787], [-6.074, 5.764, -7.06], [-3.04, 5.766, -7.061], [-9.113, 5.765, -7.058], [0.001, 5.761, -7.056], [-7.595, 4.565, -6.952], [-4.555, 4.563, -6.955], [-1.523, 4.566, -6.946], [-10.63, 4.566, -6.939], [-4.557, 1.347, -6.867], [-7.596, 1.345, -6.864], [-1.521, 1.342, -6.862], [-10.629, 1.342, -6.859], [-3.038, 0.164, -5.034], [-0.002, 0.164, -5.036], [-9.113, 0.165, -5.034], [-6.076, 0.164, -5.037], [-3.038, 2.77, -4.931], [0.0, 2.77, -4.931], [-9.115, 2.77, -4.931], [-6.076, 2.77, -4.931], [-1.519, 1.561, -4.864], [-10.634, 1.561, -4.864], [-7.596, 1.561, -4.864], [-4.557, 1.561, -4.864], [-3.038, 4.38, -4.054], [0.0, 4.38, -4.054], [-9.115, 4.38, -4.054], [-6.076, 4.38, -4.054], [-1.519, 4.423, -3.02], [-10.634, 4.423, -3.02], [-7.596, 4.423, -3.02], [-4.557, 4.423, -3.02], [-1.519, 1.426, -2.931], [-10.634, 1.426, -2.931], [-7.596, 1.426, -2.931], [-4.557, 1.426, -2.931], [0.0, 1.469, -1.897], [-9.115, 1.469, -1.897], [-6.076, 1.469, -1.897], [-3.038, 1.469, -1.897], [-1.519, 4.288, -1.087], [-10.634, 4.288, -1.087], [-7.596, 4.288, -1.087], [-4.557, 4.288, -1.087], [0.0, 3.079, -1.02], [-9.115, 3.079, -1.02], [-6.076, 3.079, -1.02], [-3.038, 3.079, -1.02], [0.0, 5.69, -0.913], [-9.115, 5.69, -0.913], [-6.076, 5.69, -0.913], [-3.038, 5.69, -0.913], [-1.519, 4.504, 0.913], [-10.634, 4.504, 0.913], [-7.596, 4.504, 0.913], [-4.557, 4.504, 0.913], [-1.519, 1.308, 1.02], [-10.634, 1.308, 1.02], [-7.596, 1.308, 1.02], [-4.557, 1.308, 1.02], [0.0, 0.099, 1.087], [-9.115, 0.099, 1.087], [-6.076, 0.099, 1.087], [-3.038, 0.099, 1.087], [-1.519, 2.918, 1.897], [-10.634, 2.918, 1.897], [-7.596, 2.918, 1.897], [-4.557, 2.918, 1.897], [0.0, 2.961, 2.931], [-9.115, 2.961, 2.931], [-6.076, 2.961, 2.931], [-3.038, 2.961, 2.931], [0.0, 5.772, 3.02], [-9.115, 5.772, 3.02], [-6.076, 5.772, 3.02], [-3.038, 5.772, 3.02], [-10.634, 0.006, 4.054], [-7.596, 0.006, 4.054], [-4.557, 0.006, 4.054], [-1.519, 0.006, 4.054], [0.0, 2.826, 4.864], [-9.115, 2.826, 4.864], [-6.076, 2.826, 4.864], [-3.038, 2.826, 4.864], [-10.634, 1.616, 4.931], [-7.596, 1.616, 4.931], [-4.557, 1.616, 4.931], [-1.519, 1.616, 4.931], [-10.634, 4.224, 5.045], [-7.596, 4.224, 5.043], [-4.555, 4.223, 5.042], [-1.523, 4.224, 5.046], [-6.073, 3.044, 6.867], [-9.115, 3.049, 6.863], [-3.038, 3.041, 6.872], [-0.002, 3.044, 6.868], [-6.071, 5.626, 6.954], [-9.116, 5.624, 6.949], [-3.038, 5.627, 6.965], [-0.004, 5.627, 6.958], [-7.593, 4.431, 7.06], [-4.555, 4.426, 7.063], [-10.637, 4.43, 7.063], [-1.521, 4.427, 7.066], [-6.07, 1.436, 7.794], [-9.115, 1.438, 7.785], [-3.04, 1.436, 7.81], [-12.16, 1.437, 7.798], [-7.595, 1.469, 8.807], [-4.56, 1.469, 8.831], [-1.519, 1.467, 8.828], [-10.633, 1.471, 8.808], [-7.596, 4.329, 9.016], [-4.559, 4.318, 9.024], [-1.517, 4.32, 9.024], [-10.641, 4.325, 9.02], [-9.118, 4.344, 10.069], [-6.08, 4.338, 10.078], [-3.037, 4.328, 10.077], [-0.002, 4.335, 10.087], [-7.599, 1.449, 10.695], [-4.56, 1.443, 10.733], [-1.518, 1.432, 10.729], [-10.638, 1.451, 10.698], [-3.044, 0.169, 10.946], [-9.117, 0.186, 10.941], [-6.091, 0.181, 10.947], [-12.144, 0.181, 10.953], [-9.116, 2.7, 10.947], [-6.084, 2.699, 10.971], [-3.035, 2.692, 10.976], [-0.001, 2.693, 10.977], [-4.512, 0.873, 14.095], [-9.294, 1.282, 14.201], [-1.808, 0.072, 14.272], [-11.394, 2.813, 15.728], [-3.365, 2.935, 15.701], [-7.453, 2.816, 15.697], [-1.345, 1.409, 16.462], [-5.38, 1.366, 16.596], [-9.439, 1.416, 16.846], [-11.497, -0.067, 17.588], [-7.38, -0.012, 17.732], [-3.356, 0.011, 17.637], [-9.42, 2.623, 19.133], [-5.381, 2.595, 18.945], [-1.303, 2.55, 18.917], [-7.36, 1.239, 20.084], [-3.356, 1.174, 19.974], [-11.466, 1.152, 19.996], [-9.412, -0.175, 21.052], [-5.353, -0.202, 21.069], [-1.335, -0.245, 21.0], [-7.403, 2.497, 22.627], [-3.355, 2.363, 22.32], [-11.494, 2.33, 22.347]]}}], "notes_on_the_results": {"notes": ["the search could add or remove atoms at the chemical potentials given, as if from a reservoir, and the interface energy includes what that gained; had the two crystals been their only source, with pure elements left over, the same cells would give 1.33 J/m², or less if those elements reacted in turn", "the valence edge is the highest level on the k-mesh, without spin–orbit coupling, so the gap and the hole barrier may be a little over this method's converged values"]}, "run_times": ["structure search with the learned potential PET-MAD, 4 runs (193 to 202 atoms): 482 to 1,042 s each on 16 vCPUs (AMD EPYC, Intel Xeon).", "r²SCAN relaxation, 3 runs (193 to 202 atoms): 307 to 1,018 s each on 16 vCPUs (Intel Xeon).", "r²SCAN single point (202 atoms): 786 s on 60 vCPUs (Intel Xeon).", "r²SCAN single point, 2 runs (193 atoms): 275 to 479 s each on 16 vCPUs (Intel Xeon)."]}